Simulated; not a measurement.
{"formula": "Sc4HfIr5", "space_group": "P4/mmm", "property": "electric field gradients and quadrupole couplings", "method": {"name": "r²SCAN", "program": "dft", "known_error": "These runs use's own PAW data, which differ from the ground state's."}, "notes": ["The gradients are for atoms at rest. Vzz is the tensor's principal value of largest size. A coupling is the size of eQVzz/h, for the isotope's tabulated quadrupole moment Q (Stone, IAEA, INDC(NDS)-0833, 2021). A site's number counts its element's sites in the structure's order.", "Spin–orbit coupling is left out, which can move the gradients at and beside Hf and Ir. In our tests it moved some heavy elements' by next to nothing, and Bi's in Bi₂Se₃ by over half."], "caution": "Some of these results are doubtful; see the notes after them.", "structure": {"cell": {"a": 3.153, "c": 16.891}, "sites": [["Sc", "2g", 0, 0, 0.2052], ["Sc", "2g", 0, 0, 0.4018], ["Hf", "1a", 0, 0, 0], ["Ir", "1d", 0.5, 0.5, 0.5], ["Ir", "2h", 0.5, 0.5, 0.0996], ["Ir", "2h", 0.5, 0.5, 0.3019]], "relaxed_in": "r²SCAN", "starting_structure": "a calculated one from the Alexandria database"}, "values": {"sites": {"Sc1": {"Vzz_1e21_V_per_m2": -0.84, "asymmetry": 0.0, "isotope": "45Sc", "quadrupole_coupling_size_MHz": 4.45, "highest_NQR_line_MHz": 0.954}, "Sc2": {"Vzz_1e21_V_per_m2": -1.19, "asymmetry": 0.0, "isotope": "45Sc", "quadrupole_coupling_size_MHz": 6.33, "highest_NQR_line_MHz": 1.36}, "Hf": {"Vzz_1e21_V_per_m2": -2.85, "asymmetry": 0.0, "isotope": "177Hf", "quadrupole_coupling_size_MHz": 232, "highest_NQR_line_MHz": 49.8}, "Ir1": {"Vzz_1e21_V_per_m2": 13.4, "asymmetry": 0.0, "Vzz_axis": "along c", "isotope": "191Ir", "quadrupole_coupling_size_MHz": 264, "highest_NQR_line_MHz": 132}, "Ir2": {"Vzz_1e21_V_per_m2": 4.69, "asymmetry": 0.0, "Vzz_axis": "along c", "isotope": "191Ir", "quadrupole_coupling_size_MHz": 92.6, "highest_NQR_line_MHz": 46.3}, "Ir3": {"Vzz_1e21_V_per_m2": 13.1, "asymmetry": 0.0, "Vzz_axis": "along c", "isotope": "191Ir", "quadrupole_coupling_size_MHz": 259, "highest_NQR_line_MHz": 130}}}, "ground_state": {"method": "r²SCAN", "program": "dft", "energy_above_hull_meV_per_atom": 14, "magnetic_order": "none"}, "notes_on_the_results": {"notes": ["By Löwdin's projections in the DFT code, Ir1's d orbitals hold 8.13 electrons, and dxy + dx²−y² − (dxz + dyz)/2 − dz² is −0.07, with z along the axis of Vzz; Ir2's d orbitals hold 8.06 electrons, and dxy + dx²−y² − (dxz + dyz)/2 − dz² is −0.10, with z along the axis of Vzz; Ir3's d orbitals hold 8.12 electrons, and dxy + dx²−y² − (dxz + dyz)/2 − dz² is −0.08, with z along the axis of Vzz. These counts move charge from anions to cations, so they compare only between sites with like neighbours, and to about 0.03 electron. A positive imbalance makes Vzz more positive, but uneven p orbitals, which aren't counted, often outweigh it.", "The gradient at Ir1, Ir2 and Ir3 is less sure than the known error says.", "At Sc1, Sc2 and Hf, a coarser mesh of k-points may change the gradient by up to a quarter, or by 0.04 × 10²¹ V/m² where it is small."]}, "run_times": {"this_property": ["r²SCAN single point with electric field gradients (10 atoms, 2,352 k-points): 58 s on 4 vCPUs (Intel Xeon).", "r²SCAN single point with electric field gradients on a coarser k-mesh as a check (10 atoms, 1,176 k-points): 40 s on 4 vCPUs (Intel Xeon).", "r²SCAN single point (10 atoms, 484 k-points): 26 s on 4 vCPUs (AMD EPYC).", "Together these used 8.3 vCPU-minutes."]}}